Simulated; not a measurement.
{"title": "Selective deposition: HfCl₄ [hafnium tetrachloride] on a layer of the inhibitor AcOH [acetic acid] on bare Ru(0001)", "layer": {"each_molecule_binds_by": "AcOH → C₂H₃O₂* + ½ H₂", "molecules_in_the_full_cell": 12, "molecules_per_nm2": 7.6, "note": "The layer is taken as given here, whether or not it would form and last at a process's temperature."}, "notation": "A star marks what is bound to the surface, and an inhibitor's group is written as its formula in square brackets.", "series": [{"series": "Selective deposition: HfCl₄ [hafnium tetrachloride] on a layer of AcOH [acetic acid] on each surface", "what_changes": "the surface"}, {"series": "Selective deposition: each precursor on a layer of AcOH [acetic acid] on bare Ru(0001)", "what_changes": "the precursor"}, {"series": "Selective deposition: HfCl₄ [hafnium tetrachloride] on a layer of each inhibitor on bare Ru(0001)", "what_changes": "the inhibitor"}], "method": {"slab": "The slab was cut from the bulk crystal, with 4 atomic layers. The lowest 2 are held at the bulk's places. Its pattern was then repeated in a wider cell. Learned potentials proposed the layer's packing. For this record DFT relaxed all but the 50 held atoms of the slab's 184 (Ru₁₀₀C₂₄H₃₆O₂₄), in a periodic cell of 13.49 by 13.49 Å at 120° (1.57 nm²) that is 30 Å high. Those atoms and that height are the full layer's.", "dft": "Plane-wave PAW DFT, with a cutoff of 540 eV (around which the plane waves fade out), a 2×2 mesh of k-points shifted from Γ by 0.5 and 0.5 of a step, Gaussian smearing of 0.2 eV and a dipole correction. Each gas is one molecule in a box, at the same cutoff. Structures were converged on r²SCAN+rVV10's own forces, to 0.05 eV/Å, or at worst 0.1, unless a doubt says otherwise, by our optimiser, in which a learned potential only chooses the next point. Each energy is then a single point with a search for lower electronic states, magnetic ones included. The values in optB88-vdW and rev-vdW-DF2 are such single points on r²SCAN+rVV10's structures, and not those methods' own minima or saddles.", "search": "The structures were proposed by the potential PET-MAD (PET-MAD-S 1.6, learned from r²SCAN without spin), with D3(BJ) added. For binding, the whole precursor was dropped on the layer from up to 30 starts, and the lowest were briefly annealed with the layer. A reaction's own start counts as bound too, unless the potential's way in to it has a hump that would hinder it. A lower start behind such a hump is noted, or listed as a reaction if it binds by over 1.8 eV. Each search's energies count from the lowest, in DFT, of a few forms of the layer alone, among them any lower one that it had itself made. These reactions were searched, unless a note says otherwise: the sort that is fastest on the clean face and up to two others, at the roomiest places that the layer leaves, and the likeliest of a few sorts of attack on the inhibitor. For each, the precursor was lowered into the layer from up to 30 starts, held with its bonds half made, and annealed. The lowest structures were climbed to saddles, or scanned along those bonds. Where the top was low, the precursor was also drawn back out by stages, to look for a higher point on its way in. DFT then converged the best path's top and its products, but didn't follow the path between them. A saddle has a negative curvature in DFT along the reacting bonds, and may have soft unstable motions besides. Where none was reached, the top is a structure that springs held, without the springs' energy, which can lie above or below the true saddle. Where the way in has a top too, the values are for the one whose free energy at 500 K is estimated to be higher, and each rate takes whichever is higher by its own method and temperature. A second learned potential also annealed some of the best structures, and its structure is used where DFT found that clearly lower. A lower pose or path, or another reaction altogether, may exist.", "states": "All of these are r²SCAN+rVV10's, unless a key names another method. An atom's number is its place in the cell, and a bonded neighbour is any atom within about 1.3 times the sum of the covalent radii, which at a saddle can be a mere contact. Energies count from the surface before the step, with any arriving gas far away. The dipole is the whole cell's, and is positive where its positive end is on top. The room above a site is the mean distance to the inhibitors' nearest heavy atom from points 1.5, 3 and 4.5 Å above it, each counted up to 6 Å. Positions are those of the precursor and the atoms that hold it, with the vacuum along +z.", "rates": "Rates are by transition-state theory, from each named method's energies on r²SCAN+rVV10's structures, with a value for each temperature. The spread is the range of the methods' logarithms. rev-vdW-DF2 and optB88-vdW are close kin, so their agreement shows little. Gases are ideal, with their translation, rigid rotation, symmetry number and spin. Vibrations from the clean face are r²SCAN+rVV10's harmonic ones for the same sort of state without the inhibitor, so they leave out any entropy that crowding takes. Estimated vibrations come from a rule of ours, which turns a gas's rigid motions into soft vibrations and is fitted to calculated ones, so their prefactors are only typical ones. On 919 calculated states, most of them outside that fit, it misses the free energy's thermal part by 12% on average (about 13-fold in a rate at 280 °C), and by far more with bulky ligands, so it's shifted to match a like calculated state where there is one. Every site is taken to cover 0.2 nm², to match the calculated one, to ignore its neighbours and to trap each molecule that strikes it while it's empty. Desorption follows from that by detailed balance. “At once” marks a constant over kT/h, about 10¹³ s⁻¹, where this theory fails and no spread is given. A reaction's rate is how fast an unreacted site is converted for good, if that were its only reaction. A product can fall back until its by-product leaves, or until a further step uses it up, which is assumed to take a second. Only the time that a site spends unreacted is counted, so a rate can exceed that step's. The rate includes the wait for a molecule, so it can't exceed the collisions, and methods that all reach that limit may still differ on the barrier. Tunnelling, other conformers and a weakly bound molecule's free gliding are left out, so the spread isn't the whole error. These are single steps on an ideal face, and not rates of growth."}, "known_errors": ["This method's transition states missed our check against measurements: r²SCAN+rVV10 put 18 of 19, mostly of small molecules on silicon and metals, lower against the gas than experiments do, and was off by 0.38 eV on average (76% of their mean size, or 3.7 decades in a rate at 250 °C), and rev-vdW-DF2 by 0.30 eV (59%). A second check judged r²SCAN+rVV10's mean errors by pass marks that we fixed beforehand. Its measurements are mostly of small molecules, and its desorptions mostly of weakly bound ones, near 200 K. The 55 free-energy barriers to desorption from metals were 22% off, mostly too high, which passes, but is no better than guessing one value for all (rev-vdW-DF2 was 30% off, mostly too low, and misses). Without Au and Ag r²SCAN+rVV10's error is 32%, which would miss. The 31 on bare oxides and graphite were 18% off, which passes (rev-vdW-DF2 was 29% off, and misses). The 20 prefactors of desorption were 1.5 decades off, mostly too high, which only just passes, but is no better than guessing one value for all. The 16 free-energy barriers to a first reaction on metals were 26% off, mostly too low, which misses (rev-vdW-DF2 was 26% off, mostly too low, and misses). The 14 free-energy barriers to a layer's decomposition on metals were 51% off, mostly too high, which misses, and is no better than guessing one value for all (rev-vdW-DF2 was 50% off, and misses). The worst was four times too high, in a perfect layer that left its fragments no free site, and 3 more layers gave no value. The 10 chances that a precursor reacts at a collision were 4.2 decades off, too high in 8, which misses, and is no better than guessing one value for all (rev-vdW-DF2 was 4.0 decades off, too high in 8, and misses). About half of those references are our estimates from the dose that saturates a face, whereas the calculation is for its best site. The 12 chances that H₂ or CH₄ reacts at a collision with a metal were 1.6 decades off, too high in 12, which passes (rev-vdW-DF2 was 1.0 decades off, too high in 10, and passes). The 43 full layers' densities were 27% off, which misses. On metals the outcome was right for 42 of 43 molecules that react on heating, and 18 of 27 that leave whole, which misses. Another 5 of its slowest cases hadn't ended. No rate was checked for a precursor of Mo, Ru or Hf, on a native oxide, or for any precursor on a layer.", "The layer is one packing in a small periodic cell, on an ideal slab, and a missing molecule repeats in every cell. A real layer has a range of gaps, and boundaries and dirt, and can spread aside to make room. A co-reactant can also change it, as by hydrolysing a silane's remaining ligands. So these numbers don't say whether a real film grows. No barrier in a layer has been checked against a measurement.", "Forty cases on layers were searched again, from another seed and with twice the effort. In r²SCAN+rVV10, 76 bound states moved by 0.06 eV on average (5% of the binding), and three were lower by 0.2 to 0.9 eV. 126 reactions' tops moved by 0.15 eV (13% of their mean distance from the gas's level): 12 were lower by 0.2 to 1.3 eV, and 14 higher by 0.2 to 1.0. So the fastest rate at 250 °C moved over a hundredfold on 17 of 75 faces. Both searches share their potentials and their rules for sites, and can miss the same path.", "Outside the rates, energies are electronic ones, extrapolated to no smearing, with no zero-point, thermal or entropy terms and no spin–orbit coupling. They hold for this slab and coverage, and the slab's size wasn't varied for this case.", "These are calculated steps on ideal slabs, and no forecast of whether or where a film grows, even where the methods agree. A rule that we built on such steps called 22 of 50 published cases of selective deposition rightly (44%), where always saying “no selectivity” gets 25."], "on_the_full_layer": {"the_layer_alone": {"room_above_the_roomiest_site_Å": 2.2, "work_function_eV": 3.01, "dipole_e_Å": 1.8}, "binding": {"value": {"quantity": "adsorption energy of the whole precursor, which is negative where it binds", "eV": {"r²SCAN+rVV10": -0.37, "optB88-vdW": -0.47, "rev-vdW-DF2": -0.31}, "agreement": "The slab's 3 methods with dispersion agree on the sign, and span 0.16 eV, or 43% of r²SCAN+rVV10's value."}, "held_by": "no bond or hydrogen bond, going by distances", "shortest_distances_Å": {"its Hf to an inhibitor's C": 3.86}, "height_of_its_Hf_above_the_undisturbed_layer's_highest_heavy_atom_Å": 3.8, "bader_charge_of_the_bound_molecule_e": -0.02}, "reactions": [{"sort": "scission of its Hf–Cl bond", "equation": "HfCl₄ → HfCl₃* + Cl*", "outcome": "DFT converged a saddle, which in the learned potential leads from the whole precursor to the products.", "doubts": ["Some of these results are doubtful; see the notes after them."], "values": [{"quantity": "energy of the saddle, from the layer and the gas apart", "eV": {"r²SCAN+rVV10": 1.37, "optB88-vdW": 1.45, "rev-vdW-DF2": 1.67}, "agreement": "The slab's 3 methods with dispersion agree on the sign, and span 0.30 eV, or 22% of r²SCAN+rVV10's value."}, {"quantity": "barrier, from the bound precursor to the saddle", "eV": {"r²SCAN+rVV10": 1.74, "optB88-vdW": 1.92, "rev-vdW-DF2": 1.98}, "agreement": "The slab's 3 methods with dispersion span 0.24 eV, or 14% of r²SCAN+rVV10's value."}, {"quantity": "that top less the same reaction's on the clean face, each from its own reactants apart, in its own cell and at its own best site, which needn't be the same one", "eV": {"r²SCAN+rVV10": 4.18, "optB88-vdW": 3.69, "rev-vdW-DF2": 4.0}, "agreement": "The slab's 3 methods with dispersion agree on the sign, and span 0.49 eV, or 12% of r²SCAN+rVV10's value."}, {"quantity": "reaction energy with all the products on the surface, from the layer and the gas apart", "eV": {"r²SCAN+rVV10": 0.91, "optB88-vdW": 0.96, "rev-vdW-DF2": 1.13}, "agreement": "The slab's 3 methods with dispersion agree on the sign, and span 0.22 eV, or 24% of r²SCAN+rVV10's value."}], "states": [{"state": "the reaction's top", "energy_eV": 1.37, "lengths_Å": {"Hf185–Cl187": 3.26, "Cl187–Ru76": 2.47}, "height_of_its_Hf_above_the_undisturbed_layer's_highest_heavy_atom_Å": 1.4, "bonded_neighbours_Å": {"Ru76": "Cl187 2.47, 9 Ru at 2.60 to 2.72", "Hf185": "O167 1.93, Cl186 2.31, Cl189 2.33, Cl188 2.33", "Cl187": "Ru76 2.47"}, "bader_charges_e": {"Ru76": 0.17, "Hf185": 2.47, "Cl187": -0.59}, "work_function_eV": 3.75, "dipole_e_Å": 1.15}, {"state": "the products on the surface", "energy_eV": 0.91, "lengths_Å": {"Hf185–Cl187": 4.43, "Cl187–Ru76": 2.41}, "height_of_its_Hf_above_the_undisturbed_layer's_highest_heavy_atom_Å": 2.0, "bonded_neighbours_Å": {"Ru76": "Cl187 2.41, 9 Ru at 2.55 to 2.73", "Hf185": "O167 1.92, Cl186 2.31, Cl188 2.32, Cl189 2.32", "Cl187": "Ru76 2.41, Ru96 2.47"}, "bader_charges_e": {"Ru76": 0.17, "Hf185": 2.46, "Cl187": -0.49}, "work_function_eV": 3.26, "dipole_e_Å": 1.59}], "notes_on_the_results": {"doubts": ["The search moved inhibitors by up to 1.9 Å across the face, and the energies include that. No barrier to those moves was calculated, so the layer may block more than this shows."]}}, {"sort": "an attack at the O that anchors the inhibitor, with a ligand going to the face's Ru", "equation": "[C₂H₃O₂]* + HfCl₄ → Cl* + [C₂H₃O₂]HfCl₃*", "outcome": "DFT converged a saddle, which in the learned potential leads from the whole precursor to the products. On the way in between the inhibitors, the potential found no hump that lay above both its own top of the reaction and a level 1.1 eV under the gas.", "doubts": ["Some of these results are doubtful; see the notes after them."], "values": [{"quantity": "energy of the saddle, from the layer and the gas apart", "eV": {"r²SCAN+rVV10": 1.01, "optB88-vdW": 1.09, "rev-vdW-DF2": 1.3}, "agreement": "The slab's 3 methods with dispersion agree on the sign, and span 0.29 eV, or 29% of r²SCAN+rVV10's value."}, {"quantity": "barrier, from the bound precursor to the saddle", "eV": {"r²SCAN+rVV10": 1.38, "optB88-vdW": 1.56, "rev-vdW-DF2": 1.61}, "agreement": "The slab's 3 methods with dispersion span 0.23 eV, or 17% of r²SCAN+rVV10's value."}, {"quantity": "reaction energy with all the products on the surface, from the layer and the gas apart", "eV": {"r²SCAN+rVV10": -0.67, "optB88-vdW": -0.83, "rev-vdW-DF2": -0.74}, "agreement": "The slab's 3 methods with dispersion agree on the sign, and span 0.16 eV, or 24% of r²SCAN+rVV10's value."}], "states": [{"state": "the reaction's top", "energy_eV": 1.01, "lengths_Å": {"Hf185–O103": 1.95, "Hf185–Cl186": 3.31, "Cl186–Ru92": 3.4}, "height_of_its_Hf_above_the_undisturbed_layer's_highest_heavy_atom_Å": 1.5, "bonded_neighbours_Å": {"Ru92": "9 Ru at 2.52 to 2.72", "O103": "C102 1.35, Hf185 1.95", "Hf185": "O103 1.95, Cl188 2.32, Cl189 2.32, Cl187 2.35", "Cl186": "Ru96 2.44"}, "bader_charges_e": {"Ru92": 0.08, "O103": -1.24, "Hf185": 2.48, "Cl186": -0.58}, "work_function_eV": 3.78, "dipole_e_Å": 1.13}, {"state": "the products on the surface", "energy_eV": -0.67, "lengths_Å": {"Hf185–O103": 1.9, "Hf185–Cl186": 6.72, "Cl186–Ru92": 2.51}, "height_of_its_Hf_above_the_undisturbed_layer's_highest_heavy_atom_Å": 3.6, "bonded_neighbours_Å": {"Ru92": "Cl186 2.51, 9 Ru at 2.53 to 2.73", "O103": "C102 1.37, Hf185 1.90", "Hf185": "O103 1.90, Cl189 2.31, Cl187 2.32, Cl188 2.32", "Cl186": "Ru91 2.49, Ru92 2.51, Ru96 2.52"}, "bader_charges_e": {"Ru92": 0.14, "O103": -1.23, "Hf185": 2.47, "Cl186": -0.49}, "work_function_eV": 2.99, "dipole_e_Å": 1.82}], "positions_Å": {"the reaction's top": "Ru92 5.40 7.80 12.27; Ru96 6.71 10.10 12.35; C102 8.21 7.45 15.70; O103 7.15 7.66 16.51; Hf185 6.50 8.85 17.91; Cl186 6.45 9.86 14.76; Cl187 5.93 11.06 18.46; Cl188 5.06 7.56 19.19; Cl189 8.37 8.75 19.28"}, "notes_on_the_results": {"doubts": ["Its product is a neutral HfC₂H₃O₂Cl₃ with no bond to the face or the layer, which could desorb. That wasn't calculated, so its rate isn't that of anything's staying, and leaves out any escape before that product falls back.", "Its product's acid group has another O that could also bond to the Hf. That chelate wasn't searched for, and may be lower."]}}], "rates": {"celsius": [150, 250, 350], "gas_pressure_Pa": 10, "log10_collisions_with_a_site_per_second": [4.2, 4.1, 4.1], "the_whole_molecule": {"vibrations": "estimated", "entropy_of_adsorption_J_per_mol_K_at_250_C_and_1_bar": -164, "desorption": {"log10_rate_constant_per_second": {"r²SCAN+rVV10": ["at once", "at once", "at once"], "rev-vdW-DF2": ["at once", "at once", "at once"], "optB88-vdW": [12.2, 13.0, "at once"]}}, "log10_share_of_sites_taken_if_it_did_not_react": {"r²SCAN+rVV10": [-9.2, -9.9, -10.3], "rev-vdW-DF2": [-10.0, -10.5, -10.8], "optB88-vdW": [-8.0, -8.9, -9.5], "spread": [2.0, 1.6, 1.3]}}, "reactions": [{"equation": "HfCl₄ → HfCl₃* + Cl*", "note": "By r²SCAN+rVV10 at 150 °C its product mostly falls back, so its rate rests on the assumed further step, and would be higher if that is quicker.", "vibrations": "from the clean face and estimated", "over_its_transition_state_from_the_bound_molecule": {"log10_prefactor_per_second_at_250_C": 12.0, "log10_rate_constant_per_second": {"r²SCAN+rVV10": [-8.6, -4.7, -2.0], "rev-vdW-DF2": [-11.5, -7.0, -4.0], "optB88-vdW": [-10.8, -6.5, -3.5], "spread": [2.9, 2.3, 2.0]}}, "log10_rate_per_site_per_second_if_it_were_the_only_reaction": {"r²SCAN+rVV10": [-24.9, -22.7, -21.1], "rev-vdW-DF2": [-27.5, -24.8, -22.9], "optB88-vdW": [-25.5, -23.1, -21.5], "spread": [2.6, 2.1, 1.8]}}, {"equation": "[C₂H₃O₂]* + HfCl₄ → Cl* + [C₂H₃O₂]HfCl₃*, where the inhibitor's group is in square brackets", "vibrations": "estimated", "over_its_transition_state_from_the_bound_molecule": {"log10_prefactor_per_second_at_250_C": 12.0, "arrhenius_activation_energy_eV_at_250_C": {"r²SCAN+rVV10": 1.37, "rev-vdW-DF2": 1.61, "optB88-vdW": 1.55}, "log10_rate_constant_per_second": {"r²SCAN+rVV10": [-4.4, -1.2, 0.9], "rev-vdW-DF2": [-7.1, -3.5, -1.0], "optB88-vdW": [-6.5, -3.0, -0.6], "spread": [2.7, 2.3, 1.9]}}, "log10_reverse_rate_constant_per_second": {"r²SCAN+rVV10": [-7.4, -3.6, -1.0], "rev-vdW-DF2": [-11.8, -7.1, -4.0], "optB88-vdW": [-10.3, -5.9, -3.0], "spread": [4.4, 3.5, 3.0]}, "log10_chance_that_a_colliding_molecule_reacts_before_it_leaves": {"r²SCAN+rVV10": [-17.7, -15.2, -13.5], "rev-vdW-DF2": [-21.3, -18.1, -15.9], "optB88-vdW": [-18.7, -16.0, -14.1], "spread": [3.6, 2.9, 2.4]}, "log10_rate_per_site_per_second_if_it_were_the_only_reaction": {"r²SCAN+rVV10": [-13.6, -11.1, -9.4], "rev-vdW-DF2": [-17.1, -14.0, -11.8], "optB88-vdW": [-14.5, -11.9, -10.1], "spread": [3.5, 2.9, 2.4]}}]}}, "on_the_layer_with_one_molecule_missing": {"the_layer_alone": {"room_above_the_roomiest_site_Å": 2.9, "work_function_eV": 3.06, "dipole_e_Å": 1.76}, "binding": {"doubts": ["Some of these results are doubtful; see the notes after them."], "value": {"quantity": "adsorption energy of the whole precursor, which is negative where it binds", "eV": {"r²SCAN+rVV10": -1.32, "optB88-vdW": -1.09, "rev-vdW-DF2": -0.82}, "agreement": "The slab's 3 methods with dispersion agree on the sign, and span 0.50 eV, or 38% of r²SCAN+rVV10's value."}, "held_by": "bonding of its Hf to an inhibitor's O and bonding of its Cl to the face's Ru", "shortest_distances_Å": {"its Cl to the face's Ru": 2.45, "its Hf to an inhibitor's O": 2.0}, "height_of_its_Hf_above_the_undisturbed_layer's_highest_heavy_atom_Å": 0.1, "bader_charge_of_the_bound_molecule_e": 0.01, "notes_on_the_results": {"doubts": ["The search moved inhibitors by up to 1.9 Å across the face, and the energies include that. No barrier to those moves was calculated, so the layer may block more than this shows."]}}, "reactions": [{"sort": "scission of its Hf–Cl bond", "equation": "HfCl₄ → HfCl₃* + Cl*", "outcome": "DFT converged a saddle.", "doubts": ["Some of these results are doubtful; see the notes after them."], "values": [{"quantity": "energy of the saddle, from the layer and the gas apart", "eV": {"r²SCAN+rVV10": -0.55, "optB88-vdW": -0.2, "rev-vdW-DF2": -0.01}, "agreement": "The slab's 3 methods with dispersion agree on the sign, and span 0.54 eV, or 98% of r²SCAN+rVV10's value."}, {"quantity": "barrier, from the bound precursor to the saddle", "eV": {"r²SCAN+rVV10": 0.77, "optB88-vdW": 0.88, "rev-vdW-DF2": 0.81}, "agreement": "The slab's 3 methods with dispersion span 0.11 eV, or 14% of r²SCAN+rVV10's value."}, {"quantity": "that top less the same reaction's on the clean face, each from its own reactants apart, in its own cell and at its own best site, which needn't be the same one", "eV": {"r²SCAN+rVV10": 2.27, "optB88-vdW": 2.04, "rev-vdW-DF2": 2.31}, "agreement": "The slab's 3 methods with dispersion agree on the sign, and span 0.27 eV, or 12% of r²SCAN+rVV10's value."}, {"quantity": "reaction energy with all the products on the surface, from the layer and the gas apart", "eV": {"r²SCAN+rVV10": -1.84, "optB88-vdW": -1.57, "rev-vdW-DF2": -1.45}, "agreement": "The slab's 3 methods with dispersion agree on the sign, and span 0.39 eV, or 21% of r²SCAN+rVV10's value."}], "states": [{"state": "the reaction's top", "energy_eV": -0.55, "lengths_Å": {"Hf178–Cl179": 3.22, "Hf178–Ru91": 3.83, "Cl179–Ru91": 2.43}, "height_of_its_Hf_above_the_undisturbed_layer's_highest_heavy_atom_Å": -0.5, "bonded_neighbours_Å": {"Ru91": "Cl179 2.43, 9 Ru at 2.56 to 2.72", "Hf178": "O152 2.09, O111 2.20, Cl182 2.35, Cl180 2.38, Cl181 2.41", "Cl179": "Ru91 2.43, Ru92 2.51, Ru96 2.59"}, "bader_charges_e": {"Ru91": 0.05, "Hf178": 2.55, "Cl179": -0.53}, "work_function_eV": 3.92, "dipole_e_Å": 1.0}, {"state": "the products on the surface", "energy_eV": -1.84, "lengths_Å": {"Hf178–Cl179": 4.5, "Hf178–Ru91": 5.88, "Cl179–Ru91": 2.48}, "height_of_its_Hf_above_the_undisturbed_layer's_highest_heavy_atom_Å": 1.4, "bonded_neighbours_Å": {"Ru91": "Cl179 2.48, 9 Ru at 2.55 to 2.72", "Hf178": "O152 2.00, O138 2.08, Cl180 2.34, Cl182 2.36, Cl181 2.37", "Cl179": "Ru91 2.48, Ru92 2.51, Ru96 2.53"}, "bader_charges_e": {"Ru91": 0.14, "Hf178": 2.56, "Cl179": -0.49}, "work_function_eV": 4.31, "dipole_e_Å": 0.67}], "notes_on_the_results": {"doubts": ["Its product is a lower form that another search met, perhaps at another place, and no path to that form was searched.", "The search moved inhibitors by up to 2.4 Å across the face, and the energies include that. No barrier to those moves was calculated, so the layer may block more than this shows."]}}, {"sort": "an attack at the O that anchors the inhibitor, with a ligand going to the face's Ru", "equation": "[C₂H₃O₂]* + HfCl₄ → Cl* + [C₂H₃O₂]HfCl₃*", "outcome": "DFT converged a saddle, which in the learned potential leads from the whole precursor to the products.", "doubts": ["Its way in between the inhibitors wasn't followed all the way from the gas, and may have a higher point."], "values": [{"quantity": "energy of the saddle, from the layer and the gas apart", "eV": {"r²SCAN+rVV10": -0.67, "optB88-vdW": -0.54, "rev-vdW-DF2": -0.28}, "agreement": "The slab's 3 methods with dispersion agree on the sign, and span 0.39 eV, or 58% of r²SCAN+rVV10's value."}, {"quantity": "barrier, from the bound precursor to the saddle", "eV": {"r²SCAN+rVV10": 0.65, "optB88-vdW": 0.55, "rev-vdW-DF2": 0.54}, "agreement": "The slab's 3 methods with dispersion span 0.11 eV, or 17% of r²SCAN+rVV10's value."}, {"quantity": "reaction energy with all the products on the surface, from the layer and the gas apart", "eV": {"r²SCAN+rVV10": -1.84, "optB88-vdW": -1.57, "rev-vdW-DF2": -1.45}, "agreement": "The slab's 3 methods with dispersion agree on the sign, and span 0.39 eV, or 21% of r²SCAN+rVV10's value."}], "states": [{"state": "the reaction's top", "energy_eV": -0.67, "lengths_Å": {"Hf178–O138": 3.05, "Hf178–Cl179": 2.51, "Cl179–Ru91": 2.58}, "height_of_its_Hf_above_the_undisturbed_layer's_highest_heavy_atom_Å": 0.6, "bonded_neighbours_Å": {"Ru91": "Cl179 2.58, 9 Ru at 2.59 to 2.72", "O138": "C137 1.27", "Hf178": "O152 2.02, Cl181 2.32, Cl180 2.38, Cl182 2.39, Cl179 2.51", "Cl179": "Hf178 2.51, Ru91 2.58"}, "bader_charges_e": {"Ru91": 0.1, "O138": -1.24, "Hf178": 2.51, "Cl179": -0.62}, "work_function_eV": 4.21, "dipole_e_Å": 0.75}, {"state": "the products on the surface", "energy_eV": -1.84, "lengths_Å": {"Hf178–O138": 2.08, "Hf178–Cl179": 4.5, "Cl179–Ru91": 2.48}, "height_of_its_Hf_above_the_undisturbed_layer's_highest_heavy_atom_Å": 1.4, "bonded_neighbours_Å": {"Ru91": "Cl179 2.48, 9 Ru at 2.55 to 2.72", "O138": "C137 1.27, Hf178 2.08", "Hf178": "O152 2.00, O138 2.08, Cl180 2.34, Cl182 2.36, Cl181 2.37", "Cl179": "Ru91 2.48, Ru92 2.51, Ru96 2.53"}, "bader_charges_e": {"Ru91": 0.14, "O138": -1.3, "Hf178": 2.56, "Cl179": -0.49}, "work_function_eV": 4.31, "dipole_e_Å": 0.67}], "positions_Å": {"the reaction's top": "Ru91 8.07 7.78 12.35; C137 4.98 5.43 15.07; O138 6.19 5.54 14.73; O152 8.87 5.24 15.95; Hf178 7.88 6.64 17.02; Cl179 7.74 7.98 14.91; Cl180 7.12 4.93 18.50; Cl181 9.73 7.18 18.31; Cl182 6.43 8.27 18.00"}}], "rates": {"celsius": [150, 250, 350], "gas_pressure_Pa": 10, "log10_collisions_with_a_site_per_second": [4.2, 4.1, 4.1], "the_whole_molecule": {"vibrations": "estimated", "entropy_of_adsorption_J_per_mol_K_at_250_C_and_1_bar": -186, "desorption": {"log10_prefactor_per_second_at_250_C": 17.6, "arrhenius_activation_energy_eV_at_250_C": {"r²SCAN+rVV10": 1.25, "rev-vdW-DF2": 0.76, "optB88-vdW": 1.02}, "log10_rate_constant_per_second": {"r²SCAN+rVV10": [2.7, 5.5, 7.4], "rev-vdW-DF2": [8.6, 10.3, 11.5], "optB88-vdW": [5.4, 7.7, 9.3], "spread": [5.9, 4.8, 4.1]}}, "log10_share_of_sites_taken_if_it_did_not_react": {"r²SCAN+rVV10": [0.0, -1.4, -3.4], "rev-vdW-DF2": [-4.4, -6.2, -7.4], "optB88-vdW": [-1.3, -3.6, -5.2], "spread": [4.4, 4.8, 4.0]}}, "reactions": [{"equation": "HfCl₄ → HfCl₃* + Cl*", "note": "By r²SCAN+rVV10 at 350 °C its product mostly falls back, so its rate rests on the assumed further step, and would be higher if that is quicker, as when its parts move apart on the metal or one of them desorbs.", "vibrations": "from the clean face and estimated", "over_its_transition_state_from_the_bound_molecule": {"log10_prefactor_per_second_at_250_C": 13.1, "log10_rate_constant_per_second": {"r²SCAN+rVV10": [3.5, 5.3, 6.6], "rev-vdW-DF2": [3.0, 4.9, 6.2], "optB88-vdW": [2.1, 4.2, 5.6], "spread": [1.4, 1.1, 1.0]}}, "log10_rate_per_site_per_second_if_it_were_the_only_reaction": {"r²SCAN+rVV10": [3.4, 3.4, 1.1], "rev-vdW-DF2": [-1.5, -1.3, -2.1], "optB88-vdW": [0.8, 0.5, -1.1], "spread": [4.9, 4.7, 3.2]}}, {"equation": "[C₂H₃O₂]* + HfCl₄ → Cl* + [C₂H₃O₂]HfCl₃*, where the inhibitor's group is in square brackets", "note": "By r²SCAN+rVV10 at 350 °C its product mostly falls back, so its rate rests on the assumed further step, and would be higher if that is quicker.", "vibrations": "estimated", "over_its_transition_state_from_the_bound_molecule": {"log10_prefactor_per_second_at_250_C": 13.1, "arrhenius_activation_energy_eV_at_250_C": {"r²SCAN+rVV10": 0.69, "rev-vdW-DF2": 0.59, "optB88-vdW": 0.59}, "log10_rate_constant_per_second": {"r²SCAN+rVV10": [4.9, 6.4, 7.5], "rev-vdW-DF2": [6.1, 7.5, 8.4], "optB88-vdW": [6.1, 7.4, 8.3], "spread": [1.2, 1.1, 0.9]}}, "log10_reverse_rate_constant_per_second": {"r²SCAN+rVV10": [-1.5, 1.2, 3.0], "rev-vdW-DF2": [-1.4, 1.3, 3.1], "optB88-vdW": [0.2, 2.6, 4.2], "spread": [1.7, 1.4, 1.2]}, "log10_rate_of_first_reaching_its_product_per_site_per_second": {"r²SCAN+rVV10": [4.1, 4.1, 3.8], "rev-vdW-DF2": [1.7, 1.3, 1.0], "optB88-vdW": [4.1, 3.6, 3.0], "spread": [2.4, 2.8, 2.8]}, "log10_rate_per_site_per_second_if_it_were_the_only_reaction": {"r²SCAN+rVV10": [4.1, 3.6, 1.1], "rev-vdW-DF2": [1.7, 0.0, -2.1], "optB88-vdW": [4.0, 1.2, -1.1], "spread": [2.4, 3.6, 3.2]}}]}}, "run_times": ["annealing of the layer with the learned potential PET-MAD and D3(BJ), 2 runs (177 to 184 atoms): 504 to 628 s each on 16 vCPUs (AMD EPYC).", "search for the precursor's poses on the layer with the learned potential PET-MAD and D3(BJ), 2 runs (182 to 189 atoms): 863 to 955 s each on 16 vCPUs (AMD EPYC).", "search for the precursor's reaction in the layer with the learned potential PET-MAD and D3(BJ), 4 runs (182 to 189 atoms): 2,136 to 3,421 s each on 16 vCPUs (AMD EPYC, Intel Xeon).", "r²SCAN+rVV10 relaxation of a molecule in the DFT code, with the learned potential PET-MAD choosing the steps (5 atoms): 19 s on 8 vCPUs (AMD EPYC).", "r²SCAN+rVV10 single point of a molecule in the DFT code, with a search for lower electronic states (5 atoms): 35 s on 8 vCPUs (AMD EPYC).", "r²SCAN+rVV10 relaxation, with the learned potential PET-MAD choosing the steps, 13 runs (177 to 189 atoms): 134 to 1,183 s each on 16 vCPUs (AMD EPYC, Intel Xeon).", "anneals by molecular dynamics, and relaxations with a learned potential, and not DFT, 9 runs (182 to 189 atoms): 70 to 254 s each on one shared H100.", "a run of the DFT code that needed more memory, 4 runs (182 to 189 atoms): 806 to 4,669 s each on 16 vCPUs (AMD EPYC, Intel Xeon).", "r²SCAN+rVV10 single point, with a search for lower electronic states, 4 runs (182 to 189 atoms): 1,482 to 2,673 s each on 32 vCPUs (AMD EPYC, Intel Xeon).", "r²SCAN+rVV10 single point, with a search for lower electronic states, 8 runs (177 to 189 atoms): 3,007 to 7,517 s each on 16 vCPUs (AMD EPYC, Intel Xeon).", "r²SCAN+rVV10 search for a saddle in the DFT code, with the learned potential PET-MAD choosing the steps, 4 runs (182 to 189 atoms): 535 to 1,219 s each on 16 vCPUs (AMD EPYC, Intel Xeon).", "rev-vdW-DF2 single point, with a search for lower electronic states, 12 runs (177 to 189 atoms): 954 to 4,472 s each on 16 vCPUs (AMD EPYC, Intel Xeon).", "optB88-vdW single point, with a search for lower electronic states, 12 runs (177 to 189 atoms): 978 to 4,247 s each on 16 vCPUs (AMD EPYC, Intel Xeon).", "rev-vdW-DF2 single point of a molecule in the DFT code, with a search for lower electronic states (5 atoms): 25 s on 8 vCPUs (AMD EPYC).", "optB88-vdW single point of a molecule in the DFT code, with a search for lower electronic states (5 atoms): 25 s on 8 vCPUs (AMD EPYC)."]}